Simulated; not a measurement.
{"formula": "La2Pd3Ge3", "space_group": "Pmmn", "property": "band gap", "method": {"name": "HSE06, without phonons or spin–orbit coupling", "program": "dft", "known_error": "In our tests HSE06 closed several narrow gaps, of up to 0.3 eV, and an optical one of 0.75 eV. A zero can also be false where the real crystal has a lower symmetry."}, "values": {"band_gap_eV": 0.0}, "structure": {"origin_choice": 2, "cell": {"a": 4.296, "b": 4.362, "c": 17.756}, "sites": [["La", "2a", 0.25, 0.25, 0.1459], ["La", "2b", 0.25, 0.75, 0.3545], ["Pd", "2a", 0.25, 0.25, 0.5029], ["Pd", "2a", 0.25, 0.25, 0.7854], ["Pd", "2b", 0.25, 0.75, 1.0016], ["Ge", "2a", 0.25, 0.25, 0.9257], ["Ge", "2b", 0.25, 0.75, 0.574], ["Ge", "2b", 0.25, 0.75, 0.7161]], "relaxed_in": "r²SCAN", "starting_structure": "a guess, made by putting other elements into another crystal's structure, and relaxing or resizing it with learned potentials"}, "ground_state": {"method": "r²SCAN", "program": "dft", "energy_above_hull_meV_per_atom": 0, "band_gap_eV": 0.0, "magnetic_order": "none"}, "run_times": {"this_property": ["HSE06 single point with band energies (16 atoms, 50 k-points, bands at 15 k-points): 1.9 min on 16 vCPUs (Intel Xeon)."]}}